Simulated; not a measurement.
{"formula": "Ba2MgSbO6", "space_group": "R-3m", "property": "Mössbauer parameters", "of": {"nucleus": "121Sb"}, "method": {"name": "r²SCAN", "program": "dft", "known_error": "In our tests its isomer shifts missed 16 measured ones by 0.5 mm/s on average, and its quadrupole couplings missed 83 measured ones of various elements, three of them Sb's, by 10% in the median."}, "notes": ["The parameters are for atoms at rest. Velocities are for the γ ray of 37.13 keV. The coupling is eQVzz, for the ground level's tabulated quadrupole moment Q of −543 mb (Stone, IAEA, INDC(NDS)-0833, 2021).", "The hyperfine field rests on the calculated magnetic order, leaves out its orbital and dipolar parts, and isn't given as a value. At Sb in Pd₂MnSb it was 15% too large (Phys. Rev. C 13, OSTI 7362589).", "The isomer shift is against InSb, from the density at the nucleus by a straight line that is fitted to the measured shifts of 16 sites. In our tests that line put InSb itself at +0.47 mm/s, and not at zero. How well it ranks similar crystals hasn't been tested.", "Spin–orbit coupling is left out, which can move the gradients at and beside Sb. In our tests it moved some heavy elements' by next to nothing, and Bi's in Bi₂Se₃ by over half.", "The gradients are those of the magnetic state, whose order, uneven filling of the orbitals or slight distortion can give a site a gradient or an asymmetry that the structure's symmetry forbids.", "The remaining notes are on the crystal's structure and ground state.", "r²SCAN can give a metal moments that are too large, or that the real one lacks, and can choose the wrong order."], "caution": "The crystal's structure or ground state is in some doubt; see the notes after the results.", "values": {"sites": {"Sb": {"isomer_shift_mm_per_s": 8.11, "quadrupole_coupling_mm_per_s": 0.46, "Vzz_1e21_V_per_m2": -1.05, "asymmetry": 0, "Vzz_axis": "along c", "contact_hyperfine_field_T": null}}}, "structure": {"cell": {"a": 5.826, "c": 29.387}, "sites": [["Ba", "6c", 0, 0, 0.1283], ["Ba", "6c", 0, 0, 0.288], ["Mg", "3a", 0, 0, 0], ["Mg", "3b", 0, 0, 0.5], ["Sb", "6c", 0, 0, 0.4093], ["O", "18h", 0.153, 0.847, 0.4539], ["O", "18h", 0.1642, 0.8358, 0.6258]], "relaxed_in": "r²SCAN", "starting_structure": "a calculated one from the Alexandria database"}, "ground_state": {"method": "r²SCAN", "program": "dft", "energy_above_hull_meV_per_atom": 108, "magnetic_order": "ferromagnetic", "kind_of_order_is_decided_in_this_method": false}, "notes_on_the_results": {"notes": ["At Sb the calculation gives a contact hyperfine field of −11.3 T, counted as positive along the crystal's net spin moment.", "By Löwdin's projections, Sb's valence shell holds 0.95 s and 1.84 p electrons, of which the p orbital along the axis of Vzz holds 0.63 electrons, and the two across it 0.61 each on average. These counts move charge from anions to cations, so they compare only between sites with like neighbours, and to about 0.03 electron. In our tests an imbalance of under 0.2 electron followed the gradient poorly. In a few test crystals an s electron was worth about −19 mm/s of shift, and a p electron +1.", "The remaining notes are on the crystal's structure and ground state.", "The magnetic order is undecided, since the lowest states are too close to rank with confidence.", "The crystal's carriers and moments are those of holes in its anions' p bands. A functional without exact exchange spreads such holes too far, and so can a hybrid on the same symmetric structure. A real crystal would probably trap them, on single anions or in bonds between two, and not be a magnetic metal."]}, "run_times": {"this_property": ["r²SCAN single point with electric field gradients, 2 runs (20 atoms, spin-polarised): 42 s (392 k-points) and 90 s (864 k-points) on 16 vCPUs (Intel Xeon).", "r²SCAN single point (20 atoms, 392 k-points, spin-polarised): 55 s on 16 vCPUs (Intel Xeon).", "Together these used 50 vCPU-minutes."]}}